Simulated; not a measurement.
{"material": "amorphous Sr₀.₉La₀.₁O₀.₉N₀.₁ on GaN", "family": "amorphous insulators on GaN and silicon carbide", "design": {"channel": "GaN", "host": "Sr", "guest": "La", "share": 0.1, "nitrogen": 0.1}, "what": "one cell of amorphous Sr₀.₉La₀.₁O₀.₉N₀.₁", "formula": "La5Sr45N5O45", "method": "Quenched from the melt with the learned potential PET-MAD, which also gave the vibrations, and relaxed with its cell in r²SCAN (our DFT code). The gap with vibrations is from one snapshot, so its difference from the gap at rest is noisy. A gap is at Γ. It passes over one filled level for every 20 anions, and up to as many empty ones that are spread over fewer than ten atoms. The optical permittivity is from r²SCAN in VASP.", "check_against_measurements": {"summary": "Barriers for holes were compared with 18 photoemission values from three groups, mostly of simple oxides on GaN. A change of insulator within one group's values was 0.63 eV off, against 1.03 eV for predicting no change, but among the metal oxides alone it was hardly better than predicting no change. Barriers for electrons failed the same check (1.6 eV off, no better than no change), and oxynitrides, the interface's own dipole and the other properties are unchecked.", "properties": {"barrier for holes": {"bar": "missed, with an error in a change of 0.63 eV, where 0.5 was allowed and predicting no change gives 1.03", "least_change_taken_as_resolved": "0.65 eV"}}, "failed": {"barrier for electrons": "an error in a change of 1.63 eV, against a bar of 0.50 and 1.60 for predicting no change"}}, "caveats": ["By our own rule, a cell is partly crystallised if its cations' strongest Bragg peak is over half a perfect crystal's. Glassy ones have 0.15 to 0.4 of it, and some lie between.", "The hybrid's gaps of these glasses can miss those of real films by about 2 eV either way. Silica's is 9.9 eV against a measured 8.9 (Afanas'ev and Stesmans, 2000), and MgO's barriers on GaN are 2.3 eV for holes and 0.1 for electrons, against a measured 1.2 and 2.8 (Supardan and colleagues, 2019)."], "caution": "Some of these results are doubtful; see the notes after them.", "quench_ps": 13.8, "partly_crystallised": false, "gap_ev": {"r2scan": 1.13, "hse06": 1.812, "dielectric_dependent_pbe0": 2.704, "dielectric_dependent_pbe0_with_vibrations": 2.583}, "cations": {"La": {"anions_around": 4.6, "median_bond_angstrom": 2.398}, "Sr": {"anions_around": 4.756, "median_bond_angstrom": 2.492}}, "largest_force_left_ev_angstrom": 0.04, "structure_from_learned_potential": {"lattice_angstrom": [[12.887, 0.0, 0.0], [0.0, 12.887, 0.0], [0.0, 0.0, 12.887]], "sites_fractional": [["La", 0.0307, 0.9437, 0.7476], ["O", 0.9279, 0.3088, 0.8705], ["O", 0.2773, 0.7218, 0.0753], ["Sr", 0.3255, 0.5153, 0.6975], ["Sr", 0.1469, 0.3966, 0.5418], ["Sr", 0.0963, 0.6613, 0.7175], ["Sr", 0.3182, 0.1204, 0.0639], ["Sr", 0.7886, 0.9218, 0.5167], ["O", 0.7129, 0.3498, 0.681], ["O", 0.6369, 0.3959, 0.4595], ["O", 0.9479, 0.9776, 0.135], ["Sr", 0.8162, 0.4441, 0.8044], ["O", 0.783, 0.5144, 0.9844], ["Sr", 0.3311, 0.7991, 0.6822], ["O", 0.4472, 0.4863, 0.2895], ["Sr", 0.1525, 0.6613, 0.2047], ["Sr", 0.5843, 0.2568, 0.8056], ["N", 0.0576, 0.1404, 0.4021], ["La", 0.0234, 0.3032, 0.3152], ["Sr", 0.6173, 0.0821, 0.9923], ["O", 0.3035, 0.6925, 0.3108], ["O", 0.7966, 0.0877, 0.6088], ["Sr", 0.9038, 0.8091, 0.2129], ["O", 0.1853, 0.5816, 0.5643], ["Sr", 0.8354, 0.1535, 0.8183], ["Sr", 0.4191, 0.7952, 0.4133], ["Sr", 0.4719, 0.0302, 0.5083], ["O", 0.9314, 0.5874, 0.7723], ["Sr", 0.6007, 0.5748, 0.3946], ["Sr", 0.2273, 0.5699, 0.9706], ["La", 0.6356, 0.8806, 0.292], ["O", 0.4474, 0.9399, 0.2896], ["Sr", 0.6446, 0.9828, 0.7177], ["Sr", 0.3711, 0.2577, 0.6448], ["Sr", 0.0503, 0.1246, 0.0606], ["Sr", 0.6655, 0.7667, 0.8587], ["O", 0.4671, 0.4003, 0.7808], ["Sr", 0.4349, 0.6336, 0.1695], ["O", 0.5997, 0.8818, 0.4789], ["N", 0.2629, 0.673, 0.8179], ["Sr", 0.4812, 0.3274, 0.3926], ["O", 0.5619, 0.1546, 0.41], ["Sr", 0.5159, 0.1068, 0.2468], ["O", 0.1955, 0.0467, 0.1924], ["O", 0.9856, 0.0564, 0.8873], ["Sr", 0.0526, 0.9823, 0.293], ["Sr", 0.8598, 0.6958, 0.6385], ["Sr", 0.5724, 0.4776, 0.6325], ["O", 0.0219, 0.8091, 0.6099], ["N", 0.9637, 0.3445, 0.4804], ["Sr", 0.3289, 0.5436, 0.429], ["Sr", 0.4156, 0.7727, 0.9335], ["Sr", 0.8019, 0.4402, 0.5233], ["O", 0.3767, 0.4718, 0.0241], ["O", 0.7298, 0.9965, 0.8794], ["Sr", 0.8756, 0.9238, 0.9709], ["Sr", 0.8383, 0.333, 0.0315], ["O", 0.8192, 0.7553, 0.0441], ["O", 0.2832, 0.8703, 0.5125], ["O", 0.225, 0.3536, 0.7316], ["Sr", 0.8206, 0.0808, 0.2257], ["N", 0.4937, 0.8651, 0.7733], ["Sr", 0.5972, 0.7362, 0.6182], ["Sr", 0.3396, 0.3252, 0.9051], ["O", 0.4644, 0.6401, 0.5241], ["O", 0.3819, 0.2265, 0.2164], ["Sr", 0.6674, 0.2162, 0.5488], ["O", 0.1954, 0.2235, 0.9768], ["Sr", 0.3232, 0.391, 0.1876], ["La", 0.9288, 0.6418, 0.9497], ["O", 0.072, 0.7941, 0.2957], ["Sr", 0.182, 0.8306, 0.9353], ["N", 0.8076, 0.9174, 0.3299], ["Sr", 0.2499, 0.1697, 0.3403], ["O", 0.0049, 0.8067, 0.873], ["O", 0.728, 0.6098, 0.5355], ["O", 0.9307, 0.2365, 0.1688], ["Sr", 0.5485, 0.5148, 0.9135], ["O", 0.4503, 0.1682, 0.9194], ["O", 0.1945, 0.3679, 0.3398], ["Sr", 0.6977, 0.636, 0.1071], ["O", 0.7496, 0.8271, 0.6876], ["O", 0.0607, 0.1144, 0.6708], ["O", 0.5546, 0.6766, 0.0062], ["O", 0.6004, 0.7032, 0.2567], ["Sr", 0.3011, 0.8874, 0.183], ["O", 0.3348, 0.9407, 0.9957], ["O", 0.2097, 0.934, 0.7582], ["La", 0.9527, 0.1736, 0.5443], ["O", 0.5325, 0.1384, 0.664], ["O", 0.6215, 0.6062, 0.7704], ["Sr", 0.1921, 0.0244, 0.5642], ["O", 0.3898, 0.4045, 0.5434], ["O", 0.3176, 0.1401, 0.5125], ["O", 0.711, 0.2341, 0.9416], ["Sr", 0.3793, 0.0177, 0.826], ["O", 0.6577, 0.0252, 0.1636], ["Sr", 0.1424, 0.7531, 0.4659], ["Sr", 0.092, 0.2407, 0.8184], ["O", 0.06, 0.6015, 0.0525]]}, "structure_after_r2scan": {"lattice_angstrom": [[12.961, -0.218, 0.072], [-0.218, 12.876, -0.136], [0.072, -0.136, 12.833]], "sites_fractional": [["La", 0.0337, 0.9394, 0.7522], ["O", 0.9338, 0.3037, 0.8684], ["O", 0.2778, 0.7208, 0.0771], ["Sr", 0.3289, 0.5177, 0.6958], ["Sr", 0.1444, 0.3927, 0.5473], ["Sr", 0.0953, 0.6574, 0.7165], ["Sr", 0.3191, 0.1222, 0.0647], ["Sr", 0.7857, 0.9213, 0.5182], ["O", 0.7081, 0.358, 0.6774], ["O", 0.6416, 0.3999, 0.4528], ["O", 0.9514, 0.9767, 0.1383], ["Sr", 0.8244, 0.4322, 0.8031], ["O", 0.7799, 0.5102, 0.9825], ["Sr", 0.3315, 0.7975, 0.6836], ["O", 0.4499, 0.4864, 0.2873], ["Sr", 0.1512, 0.6579, 0.205], ["Sr", 0.5841, 0.2595, 0.8036], ["N", 0.0506, 0.1486, 0.3903], ["La", 0.0209, 0.307, 0.3161], ["Sr", 0.6188, 0.0809, 0.9907], ["O", 0.3, 0.6859, 0.3137], ["O", 0.7917, 0.0923, 0.6097], ["Sr", 0.9029, 0.8071, 0.2159], ["O", 0.1871, 0.5778, 0.5658], ["Sr", 0.8393, 0.1433, 0.8157], ["Sr", 0.4202, 0.7907, 0.4141], ["Sr", 0.4687, 0.0312, 0.5007], ["O", 0.928, 0.5846, 0.7695], ["Sr", 0.5995, 0.5779, 0.3948], ["Sr", 0.2237, 0.5671, 0.9692], ["La", 0.6359, 0.8823, 0.2924], ["O", 0.4492, 0.9387, 0.2939], ["Sr", 0.639, 0.9863, 0.7141], ["Sr", 0.3723, 0.2596, 0.6426], ["Sr", 0.0515, 0.1264, 0.0644], ["Sr", 0.6596, 0.7829, 0.8603], ["O", 0.4676, 0.4009, 0.7782], ["Sr", 0.4333, 0.6325, 0.1679], ["O", 0.5979, 0.8857, 0.4828], ["N", 0.2597, 0.6742, 0.8194], ["Sr", 0.4851, 0.3277, 0.3872], ["O", 0.5628, 0.1572, 0.4059], ["Sr", 0.5166, 0.1047, 0.2429], ["O", 0.2011, 0.0448, 0.1954], ["O", 0.9871, 0.0561, 0.8917], ["Sr", 0.0561, 0.9804, 0.2924], ["Sr", 0.8552, 0.6998, 0.6452], ["Sr", 0.5735, 0.48, 0.6301], ["O", 0.0263, 0.805, 0.6124], ["N", 0.9612, 0.3426, 0.4867], ["Sr", 0.3267, 0.5363, 0.4271], ["Sr", 0.4135, 0.771, 0.9352], ["Sr", 0.8029, 0.4462, 0.5232], ["O", 0.3734, 0.4762, 0.025], ["O", 0.7282, 0.9885, 0.8802], ["Sr", 0.8744, 0.9232, 0.9753], ["Sr", 0.8397, 0.33, 0.0295], ["O", 0.819, 0.7541, 0.0474], ["O", 0.2856, 0.8671, 0.5139], ["O", 0.2268, 0.3524, 0.7316], ["Sr", 0.825, 0.0813, 0.2312], ["N", 0.4925, 0.8669, 0.777], ["Sr", 0.594, 0.739, 0.6202], ["Sr", 0.3414, 0.3275, 0.9039], ["O", 0.4626, 0.6398, 0.5245], ["O", 0.3858, 0.2268, 0.2199], ["Sr", 0.6686, 0.2183, 0.5454], ["O", 0.1985, 0.2248, 0.9808], ["Sr", 0.3243, 0.3886, 0.1866], ["La", 0.925, 0.6422, 0.9485], ["O", 0.0726, 0.7917, 0.2966], ["Sr", 0.1808, 0.8251, 0.9409], ["N", 0.8062, 0.9178, 0.3306], ["Sr", 0.2471, 0.1743, 0.3425], ["O", 0.0033, 0.8058, 0.8762], ["O", 0.7281, 0.6153, 0.5343], ["O", 0.9294, 0.2384, 0.1651], ["Sr", 0.5519, 0.5207, 0.9078], ["O", 0.4516, 0.1716, 0.9208], ["O", 0.1962, 0.3716, 0.34], ["Sr", 0.6934, 0.6351, 0.1054], ["O", 0.7476, 0.8333, 0.6881], ["O", 0.0578, 0.1093, 0.6685], ["O", 0.5535, 0.6805, 0.007], ["O", 0.5989, 0.7036, 0.2569], ["Sr", 0.3028, 0.8875, 0.1856], ["O", 0.3355, 0.9402, 0.9985], ["O", 0.2124, 0.9362, 0.7582], ["La", 0.9527, 0.1702, 0.5417], ["O", 0.5312, 0.1403, 0.661], ["O", 0.6128, 0.6175, 0.7671], ["Sr", 0.1955, 0.0175, 0.5716], ["O", 0.3941, 0.4034, 0.54], ["O", 0.3153, 0.1376, 0.5109], ["O", 0.7149, 0.2299, 0.9314], ["Sr", 0.3807, 0.0164, 0.8292], ["O", 0.6621, 0.0291, 0.1618], ["Sr", 0.1447, 0.7477, 0.4651], ["Sr", 0.0953, 0.234, 0.8203], ["O", 0.0583, 0.6091, 0.0484]]}, "notes_on_the_results": {"known_limit": "Against 12 measured cases on GaN and SiC, ten of this method's conduction edges were within about 0.8 eV, as often high as low. MgO's was about 3 eV too low, and that of an oxide of Al and Ti 1.5 eV too high. So a change in the barrier for electrons between insulators was no better than predicting none. "}, "run_times": ["r²SCAN and HSE06 on the channel's crystal in our DFT code (4 atoms): 11 s on 16 vCPUs (Intel Xeon).", "melt, quench and vibrations of the glass with PET-MAD, 6 runs (100 atoms): 1,934 to 2,288 s each on 4 vCPUs (AMD EPYC).", "r²SCAN relaxation of the glass in our DFT code, 5 runs (100 atoms): 324 to 1,024 s each on 16 vCPUs (Intel Xeon).", "levels of the glass in our DFT code, once with HSE06 and twice with dielectric-dependent PBE0, 5 runs (100 atoms): 386 to 918 s each on 16 vCPUs (AMD EPYC, Intel Xeon).", "r²SCAN relaxation of the glass in our DFT code, with no result: 416 s on 16 vCPUs (Intel Xeon).", "melt and quench of the insulator on the channel with PET-MAD, 10 runs (282 atoms): 1,348 to 2,188 s each on 16 vCPUs (AMD EPYC).", "r²SCAN relaxation of the stack in our DFT code, 10 runs (372 atoms): 575 to 3,133 s each on 16 vCPUs (Intel Xeon)."]}